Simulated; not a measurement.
{"formula": "Zr5CuSb3", "space_group": "P6_3/mcm", "property": "plasma frequency and Fermi velocity", "method": {"name": "r²SCAN", "program": "The DFT code and BoltzTraP2 26.3.1", "known_error": "In our tests on 28 metals, its plasma frequencies missed the measured ones by 13% in the median and were mostly too high, most of all in the magnets Fe and FeSn, at 1.7 and 2.6 times the measured."}, "notes": ["BoltzTraP2 interpolated the bands from 768 irreducible k-points. The sums over the Fermi surface are at 300 K, without spin–orbit coupling. The plasma frequency is Drude's, unscreened. All electrons are taken to have one mean free path λ, which isn't calculated. Correlations that make electrons heavier are left out."], "values": {"plasma_frequency_eV": 2.86, "rms_fermi_velocity_1e5_m_per_s": 3.77, "resistivity_times_mean_free_path_1e-16_ohm_m2": 24.0, "lowest_plasma_frequency_eV": 2.12, "highest_plasma_frequency_eV": 3.94, "resistivity_times_mean_free_path_along_best_axis_1e-16_ohm_m2": 13.0, "resistivity_times_mean_free_path_along_worst_axis_1e-16_ohm_m2": 41.6}, "structure": {"cell": {"a": 8.611, "c": 5.823}, "sites": [["Zr", "4d", "1/3", "2/3", 0], ["Zr", "6g", 0.2627, 0, 0.25], ["Cu", "2b", 0, 0, 0], ["Sb", "6g", 0.6145, 0, 0.25]], "relaxed_in": "r²SCAN", "starting_structure": "a calculated one from the Materials Project"}, "ground_state": {"method": "r²SCAN", "program": "dft", "energy_above_hull_meV_per_atom": 0, "magnetic_order": "none"}, "notes_on_the_results": {"notes": ["The plasma frequency is 2.12 eV in the ab plane and 3.94 along c, with a root mean square of 2.86.", "The resistivity times λ is 41.6 × 10⁻¹⁶ Ω m² in the ab plane and 13.0 along c, with a harmonic mean of 24.0."]}, "run_times": {"this_property": ["r²SCAN single point with band energies, 9 runs (18 atoms, 175 k-points): from 11 s (bands at 35 k-points) to 72 s (bands at 768 k-points) on 16 vCPUs (AMD EPYC), summing to 5.3 min.", "BoltzTraP2, band interpolation and Boltzmann transport, 5 runs (18 atoms, 10 bands): from 3 s (35 irreducible k-points) to 8 s (768 irreducible k-points) on 4 vCPUs (Intel Xeon), summing to 21 s.", "Together these used 87 vCPU-minutes."]}}